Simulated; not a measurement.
{"formula": "Li2O2", "space_group": "P6_3/mmc", "property": "point defect", "of": {"defect": "C on O's site"}, "method": {"name": "HSE06 supercell at one k-point, with the atoms held where r²SCAN left them after a search in PBEsol, and corrected for its size", "program": "VASP 6.6.1, with our DFT code for the band gap and the permittivities, and pydefect 0.10.1 for the correction", "known_error": "Only two deep acceptors' levels were checked, which were 0.06 and 0.13 eV deeper than measured."}, "notes": ["Charges from +2 to −2 were calculated, in a supercell of 96 atoms whose images lie 9.8 Å apart. There, at one k-point, VASP relaxed 15 defect structures with PBEsol, and then, with r²SCAN, the best at each charge that the defect held. A relaxation stops, often at its first step in the second functional, once it is predicted to gain under 4 meV more in the first or 8 meV in the second, and that gain is counted. One that runs out of steps may have up to 50 meV left. The size correction (after Kumagai and Oba) uses a static permittivity of 7.2 to 11.5 by axis.", "Only the nearest neighbours are listed, so longer bonds may be left out.", "The remaining notes are on the crystal's structure and ground state.", "The gap in r²SCAN is typically 20 to 30% too narrow, by our tests."], "caution": "Some of these results are doubtful; see the notes after them.", "values": {"host_band_gap_eV": 4.44, "stable_charges": null, "transition_levels": [{"charges": "+1/-2", "above_valence_band_eV": null, "below_conduction_band_eV": null}]}, "structure": {"cell": {"a": 3.112, "c": 7.595}, "sites": [["Li", "2a", 0, 0, 0], ["Li", "2c", "1/3", "2/3", 0.25], ["O", "4f", "1/3", "2/3", 0.6494]], "relaxed_in": "r²SCAN", "starting_structure": "a calculated one from the Materials Project"}, "ground_state": {"method": "r²SCAN", "program": "our DFT code", "energy_above_hull_meV_per_atom": 0, "magnetic_order": "none"}, "notes_on_the_results": {"notes": ["VASP then ran HSE06 on three of the defect's structures and on the perfect cell, with the atoms held. Those are the states that were stable in r²SCAN or might become so, and the hybrid hasn't tested any other charge. The valence-band top is the perfect cell's highest level, moved by r²SCAN's step from its k-point to the true top, and the gap of 4.4 eV is HSE06's by our DFT code.", "As the Fermi level rises through the gap, the defect's charge seems to go from +1 to −2. (+1/−2) isn't settled: at a charge of −1, its hole might trap itself in so polar a crystal, and no distortion that would trap it was calculated. Whatever that state's energy, the charges 0 and −2 cross 1.04 eV above the valence-band top and 3.39 eV below the conduction-band bottom. The charge of +1 may not be stable at all, since the state at a charge of −1 may lie lower.", "Counting from the valence-band top, the study from r²SCAN's energies, in the same gap, has (+1/0) at 1.12 eV; (0/−2) unsettled at 1.15 eV.", "At a charge of −2, it has 4 O at 1.39 to 1.49 Å, where O had 1 O at 1.53 Å, and lies 0.8 Å off the site, and 4 O atoms have moved 0.9 to 1.1 Å towards the defect's site. At a charge of +1, with one unpaired electron and 83% of the atoms' spin on one C and two O, it has 2 O at 1.25 Å, where O had 1 O at 1.53 Å, and one O atom has moved 1.9 Å towards the defect's site.", "At a charge of +1, HSE06 leaves a force of 1.6 eV/Å, net of any in the perfect cell, on an atom, so that state might gain up to some tenths of an eV by relaxing.", "These further numbers aren't settled. By HSE06's own states, at +1, 0 and −2, (+1/−2) lies 1.05 eV above the valence-band top.", "HSE06 often makes so wide a gap too narrow, by a few tenths of an eV or, in the widest, by over 2 eV, so levels may lie further from one edge or both than is given, and one just inside the true gap may be missed."]}, "run_times": {"this_property": ["Our DFT code, r²SCAN single point (8 atoms, 192 k-points): 2 s on 4 vCPUs (AMD EPYC).", "Our DFT code, HSE06 single point with band energies (8 atoms, 192 k-points, bands at 1 k-point): 17 s on 16 vCPUs (AMD EPYC).", "Our DFT code, r²SCAN single point with band energies (8 atoms, 324 k-points, bands at 4 k-points): 4 s on 4 vCPUs (AMD EPYC).", "Our DFT code, r²SCAN DFPT Γ-point phonons, permittivity and Born charges with their ground state (8 atoms, 324 k-points, 400-point k-mesh for the field's response in a reduced basis): 61 s on 16 vCPUs (Intel Xeon).", "pydefect, finite-size charge corrections, 17 runs: 2 to 4 s each on 4 vCPUs (AMD EPYC), summing to 51 s.", "Its runs, timed or not, include those on the perfect crystal, and the semilocal search for the defect's structures."]}}